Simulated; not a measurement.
{"formula": "AgBS2", "space_group": "R3c", "property": "refractive index and optical absorption", "method": {"name": "r²SCAN by independent particles, moved to HSE06's gap, without excitons, local fields, phonons or spin–orbit coupling", "program": "dft", "known_error": "In our tests on 54 crystals with direct gaps over 1.2 eV, it missed the refractive index measured below the gap by 3% on average, while Abbe numbers were about a quarter too high, and absorption near the edge was often only half the measured."}, "notes": ["Local fields, which are strong in a molecule or a molecular ion, would lower the index most along its bonds, and can halve the birefringence.", "The onsets share the error of HSE06's gap. In our tests on 80 compounds of Cu or Ag, HSE06 missed the measured gap by 0.35 eV on average, and was usually too narrow.", "Coordinates of k are in the reciprocal axes of the conventional cell.", "The remaining notes are on the crystal's structure and ground state.", "r²SCAN puts Cu's and Ag's filled d levels too high, so such a compound's gap is typically 0.6 to 1.1 eV too narrow, and can close."], "caution": "The crystal's structure or ground state is in some doubt; see the notes after the results.", "structure": {"cell": {"a": 15.517, "c": 7.33}, "sites": [["Ag", "18b", 0.013, 0.4681, 0], ["B", "18b", 0.0213, 0.1209, 0.6266], ["S", "18b", 0.0434, 0.2463, 0.6418], ["S", "18b", 0.1311, 0.0232, 0.1218]], "relaxed_in": "r²SCAN", "starting_structure": "a guess, made by putting other elements into another crystal's structure, and relaxing or resizing it with learned potentials"}, "values": {"refractive_index_at_long_wavelengths": 2.26, "electronic_permittivity": 5.12, "refractive_index_at_589_nm": 2.4, "refractive_index_at_589_nm_by_polarisation": {"across c": 2.54, "along c": 2.11}, "birefringence_at_long_wavelengths": 0.353, "birefringence_at_589_nm": 0.428, "abbe_number": 11, "onset_of_direct_absorption_at_1_per_μm_eV": 3.08, "onset_above_band_gap_eV": 0.05, "onset_of_direct_absorption_at_10_per_μm_eV": 3.43, "direct_absorption_at_589_nm_per_μm": 0, "efficiency_of_an_ideal_solar_cell_0.5_μm_thick_by_direct_absorption_percent": 3.6}, "ground_state": {"method": "r²SCAN", "program": "dft", "energy_above_hull_meV_per_atom": 0, "magnetic_order": "none"}, "notes_on_the_results": {"notes": ["Every transition is moved up by 0.72 eV, which makes the least direct gap 3.08 eV, as in HSE06. The band gap in HSE06 is 3.03 eV, and without phonons nothing is absorbed between the two.", "The transition across r²SCAN's least direct gap, at a point near k = (0, 0.2, 0.19), is weak: its Kane energy 2|p|²/m is 0.29 eV, as a mean over polarisations (0.39 across c and 0.09 along c). The first transition at that point whose mean Kane energy is 1 eV or more lies 0.73 eV higher.", "The polarisations' onsets lie close together: their spread, from where one reaches 1 per μm to where all do, is 0.02 eV.", "Up to 10 eV, the mean ε₂, smoothed, has peaks of 4.9 at 4.5 eV, 4.1 at 5.6 eV and 5.6 at 7.8 eV.", "Sunlight (AM1.5G) offers 1.7 mA/cm² above the band gap of 3.03 eV, of which a film 500 nm thick on a mirror, with no reflection at its front, absorbs 1.4. With only the radiative loss of a perfect absorber with that gap, a film's efficiency would be 3.6%.", "The remaining notes are on the crystal's structure and ground state.", "Only estimates put some other structures of this formula higher, so one may still be lower. They rest partly on stored DFT results in the DFT code's r²SCAN+rVV10, shifted by a fit to the scale of the DFT code's r²SCAN, and partly on a structure that a learned potential relaxed, and DFT didn't."]}, "run_times": {"this_property": ["HSE06 single point with band energies (24 atoms, 28 k-points, bands at 2 k-points): 2.1 min on 16 vCPUs (AMD EPYC).", "r²SCAN single point with independent-particle optics, 2 runs (24 atoms, 54 k-points): 40 s (1 k-point for the optics, 40 empty bands) and 27 min (97 empty bands) on 4 vCPUs (AMD EPYC).", "Together these used 2.4 vCPU-hours."]}}